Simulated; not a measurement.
{"formula": "BaZn2(PO4)2", "space_group": "P2_1/c", "property": "elastic stiffness", "method": {"name": "r²SCAN, from the stresses under strains of about 1% with the atoms relaxed, at 0 K", "program": "dft", "known_error": "In our tests of r²SCAN on semiconductors and insulators without moments, the bulk modulus was typically 6% from the measured one (167 crystals), and the shear modulus 4%, mostly too high (57)."}, "notes": ["The constants are the independent ones, in Voigt's notation, with x along a and y in the plane of a and b.", "The first three moduli are a polycrystal's, as Hill's means of Reuss's and Voigt's bounds, and they give the sound speeds and the Debye temperature. The hydrostatic bulk modulus is a single crystal's, in the limit of zero pressure. The minimum conductivity is Cahill's estimate of what vibrations alone would carry in the same solid fully disordered, at high temperature, and isn't the crystal's.", "An elastically stable crystal can still have unstable vibrations.", "The remaining notes are on the crystal's structure and ground state.", "The gap in r²SCAN is typically 20 to 30% too narrow, by our tests."], "values": {"bulk_modulus_GPa": 62.1, "shear_modulus_GPa": 23.5, "young_modulus_GPa": 62.5, "poisson_ratio": 0.33, "elastically_stable": true, "elastic_constants_GPa": {"C11": 97.4, "C12": 48.1, "C13": 52.4, "C22": 115, "C23": 42.4, "C33": 71.8, "C44": 28.7, "C55": 19.7, "C66": 30.4, "C15": -5.3, "C25": -4.1, "C35": 4.2, "C46": -7.0}, "density_g_per_cm3": 3.96, "hydrostatic_bulk_modulus_GPa": 60.8, "bulk_modulus_bounds_GPa": [60.8, 63.3], "shear_modulus_bounds_GPa": [21.7, 25.2], "universal_anisotropy_index": 0.84, "bulk_over_shear_modulus": 2.65, "young_moduli_along_x_y_z_GPa": [53.2, 84.1, 37.9], "linear_compressibilities_along_x_y_z_per_TPa": [3.41, 3.88, 9.16], "longitudinal_sound_speed_km_per_s": 4.85, "transverse_sound_speed_km_per_s": 2.43, "mean_sound_speed_km_per_s": 2.73, "debye_temperature_K": 331, "minimum_lattice_thermal_conductivity_W_per_m_K": 0.9}, "structure": {"cell": {"a": 8.594, "b": 9.773, "c": 9.141, "beta": 91.41}, "sites": [["Ba", "4e", 0.2466, 0.0843, 0.1041], ["Zn", "4e", 0.085, 0.6814, 0.0586], ["Zn", "4e", 0.4271, 0.0745, 0.7102], ["P", "4e", 0.0578, 0.0888, 0.742], ["P", "4e", 0.4528, 0.7029, 0.0734], ["O", "4e", 0.0058, 0.0513, 0.3076], ["O", "4e", 0.045, 0.6328, 0.6294], ["O", "4e", 0.0521, 0.1921, 0.6159], ["O", "4e", 0.226, 0.0799, 0.8042], ["O", "4e", 0.297, 0.6528, 0.0096], ["O", "4e", 0.4216, 0.1933, 0.5443], ["O", "4e", 0.4446, 0.6462, 0.6237], ["O", "4e", 0.4947, 0.1111, 0.2962]], "relaxed_in": "r²SCAN", "starting_structure": "a measured one from the Crystallography Open Database"}, "ground_state": {"method": "r²SCAN", "program": "dft", "energy_above_hull_meV_per_atom": 0, "magnetic_order": "none"}, "run_times": {"this_property": ["r²SCAN relaxation in a fixed cell for the elastic constants, 9 runs (52 atoms, 36 k-points): from 43 s (4 steps) to 2.0 min (6 steps) on 16 vCPUs (AMD EPYC), summing to 11 min."]}}